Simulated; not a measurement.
{"material": "amorphous SiO₂/largely crystalline HfO₂ with an oxide layer of 50% Hg and 50% Ta", "family": "dipole layers between amorphous silica and largely crystalline hafnia", "design": {"dopant": "Hg", "codopant": "Ta", "share": 50}, "added_cations_1e14_per_cm2": {"Hg": 3.63, "Ta": 3.63}, "method": "Learned potentials made this structure. NEP89 quenched the two films, and PET-MAD relaxed them, and then, with every mass set to 25 u, melted the middle of the stack at 5000 K, held it at 3200 K for 4.5 ps, cooled it to 1400 K in 9 ps and then to 100 K, and relaxed it. r²SCAN at 500 eV (PAW, Γ point, dipole correction) then relaxed it for up to 12 steps, towards 0.12 eV/Å. Atoms tagged 0 stayed where the potentials put them, and those tagged 2 moved as one body. The undoped stacks' and crystalline oxides' values were calculated beforehand in the DFT code, with the same PAW files. A threshold shift is the vacuum step of a blank, which is the same stack with a layer of HfO₂, less this stack's.", "check_against_measurements": "This method missed its check: for six elements, differences between mean shifts were 0.32 V off, where 0.25 was allowed and predicting no change gives 0.44. That supports a large change's direction, and not its size. The other quantities are unchecked. No measured shift was compared for Hg.", "limits": "There is no silicon channel, gate metal or fixed charge, and the layer was put at the interface by hand. The potentials have no explicit long-range electrostatics. PET-MAD's energies favour large dipoles more than r²SCAN's do, so it probably exaggerates differences between layers. The slab's free faces can set its gap. The melt's height is fixed by an assumed volume for each oxide, which the added thickness mostly repeats.", "note": "This is one small glass. Its step scatters from glass to glass by 0.6 to 1.2 V, depending on the layer, so only the mean of many is a prediction. A state's shares are as the DFT code divides it among the atoms, and another division would give other shares.", "zero_of_the_shifts": "The blank only adds HfO₂ to HfO₂, which should shift nothing, yet its vacuum step lies 0.26 ± 0.05 V from that of the stack with no layer, for an unknown cause. So the zero of these shifts is unsure by about that much, and those from the blank were mostly more negative than the measured ones.", "r2SCAN": {"vacuum_step_hafnia_less_silica_eV": -0.185, "slab_gap_eV": 2.2, "highest_filled_state_shares": {"Si": 0.0, "O": 0.95, "Hf": 0.05, "Ta": 0.0, "Hg": 0.0}, "lowest_empty_state_shares": {"Si": 0.05, "O": 0.49, "Hf": 0.01, "Ta": 0.01, "Hg": 0.44}, "threshold_shift_V": -1.732, "largest_force_left_eV_per_angstrom": 0.504, "dopants": {"Hg": {"effective_coordination_number": 3.14, "oxygen_bond_angstrom": 2.168, "share_of_its_oxygens_on_Si": 0.38, "share_of_its_oxygens_on_Hf": 0.85}, "Ta": {"effective_coordination_number": 4.86, "oxygen_bond_angstrom": 1.937, "share_of_its_oxygens_on_Si": 0.3, "share_of_its_oxygens_on_Hf": 0.7}}, "Si_O_Si_bridges": 41, "oxygens_on_one_Si": 14, "O_O_bonds": 0}, "structure_from_the_learned_potentials": {"cell_angstrom": [10.5, 10.5, 29.0], "elements": "Si Si O O Si O Si O O O O O Si O O O Si O O O O Si O O Si O O O O O Si O O O O O O Si O O Si O O O Si O O O O O O Si O Si O O O Si O Si Si O Si Si Si Si Si O Si O Si O O O O Hf O Hf O O Hf O O Hf Hf Hf O Hf Hf O Hf O O O O O O O O Hf Hf O O O Hf Hf O Hf O O O O O Hf O O Hf Hf O O O Hf O O O O O Hf O O O Hf Hf O O O O Hf Hf Hf O O O O Ta O Ta O O O O O O O Hg Ta O O Hg O O Hg O O Ta Hg", "tags": "1110110010101001010011110011100110001110111001110010000001111010000001102221222211111211211112222121222122122211211222111121112111222122112121211111111111111111111111", "positions_angstrom": [[8.648, 8.248, 14.338], [9.048, 5.601, 12.616], [9.717, 8.149, 9.53], [8.092, 8.083, 7.606], [0.011, 1.98, 8.582], [5.118, 6.931, 13.41], [3.524, 4.917, 7.631], [3.116, 3.634, 6.687], [1.255, 9.913, 9.695], [4.098, 6.416, 5.139], [3.927, 3.179, 11.231], [0.769, 2.7, 5.71], [10.155, 9.77, 9.504], [2.774, 8.664, 6.109], [2.64, 6.227, 7.272], [7.619, 1.625, 9.634], [5.498, 5.743, 5.772], [10.131, 2.271, 10.127], [1.29, 6.825, 5.184], [4.812, 10.078, 5.703], [2.988, 8.166, 10.027], [4.739, 3.496, 9.873], [0.156, 5.797, 12.404], [7.122, 2.451, 17.924], [6.309, 0.128, 5.898], [5.06, 5.32, 7.278], [4.437, 3.193, 15.166], [4.744, 9.449, 12.669], [3.61, 4.444, 9.147], [6.863, 2.955, 7.341], [2.055, 2.389, 6.666], [5.148, 2.152, 9.059], [3.49, 0.227, 10.802], [10.346, 6.828, 7.525], [1.585, 2.335, 8.225], [8.13, 5.674, 8.619], [9.278, 10.382, 10.729], [8.171, 2.745, 13.588], [4.351, 1.37, 13.289], [6.619, 6.899, 5.716], [8.834, 1.457, 10.722], [10.004, 0.409, 8.285], [4.878, 4.574, 13.112], [3.594, 10.123, 8.139], [2.75, 7.057, 5.878], [6.514, 7.014, 10.146], [6.139, 4.343, 10.037], [6.058, 1.139, 15.501], [6.418, 1.572, 5.138], [9.166, 7.465, 5.284], [8.769, 4.264, 13.514], [3.431, 10.082, 6.532], [10.021, 4.987, 5.773], [7.791, 7.989, 5.998], [2.642, 0.963, 6.168], [6.151, 4.342, 5.164], [6.517, 0.387, 7.483], [3.688, 0.155, 12.436], [2.24, 10.344, 13.136], [2.886, 9.746, 9.628], [3.496, 4.283, 12.368], [9.66, 3.036, 7.694], [7.208, 5.575, 10.021], [9.029, 7.041, 8.445], [10.364, 6.546, 5.914], [6.956, 3.012, 5.708], [6.589, 1.735, 8.368], [8.534, 3.008, 5.311], [9.867, 3.431, 6.119], [8.306, 5.341, 11.199], [5.333, 2.08, 14.395], [7.341, 9.453, 5.445], [6.018, 7.375, 23.856], [8.411, 9.124, 21.848], [3.211, 0.374, 23.803], [3.227, 2.225, 19.666], [5.689, 2.125, 22.044], [9.828, 0.371, 22.334], [6.018, 0.376, 23.856], [3.161, 9.126, 21.846], [8.575, 9.233, 19.728], [7.371, 0.423, 19.814], [1.989, 3.898, 19.586], [5.032, 5.325, 14.946], [3.186, 7.532, 16.978], [7.162, 9.124, 23.433], [3.196, 5.975, 15.421], [8.613, 1.873, 19.598], [4.576, 7.375, 22.329], [1.36, 0.222, 15.873], [4.645, 9.096, 19.464], [0.248, 5.799, 15.561], [9.433, 7.376, 20.312], [5.689, 5.624, 22.044], [3.16, 2.126, 21.846], [0.769, 0.372, 23.859], [3.16, 5.628, 21.847], [4.375, 2.596, 18.049], [8.459, 3.876, 23.808], [8.659, 5.554, 19.678], [1.914, 5.622, 23.434], [6.018, 3.876, 23.857], [0.439, 9.124, 22.046], [4.329, 5.565, 18.013], [7.163, 5.624, 23.434], [1.914, 2.123, 23.434], [5.858, 7.153, 15.712], [7.163, 2.124, 23.434], [0.768, 3.873, 23.862], [3.209, 3.875, 23.802], [8.257, 6.877, 18.081], [4.208, 7.33, 20.233], [8.41, 2.126, 21.849], [6.944, 8.063, 17.212], [9.842, 0.355, 20.218], [3.21, 7.375, 23.805], [9.826, 7.372, 22.334], [4.577, 3.876, 22.33], [2.755, 9.192, 18.34], [9.42, 3.731, 20.225], [4.338, 0.458, 20.187], [3.076, 5.549, 19.657], [0.438, 5.623, 22.047], [6.682, 8.549, 19.267], [1.732, 1.259, 18.801], [1.906, 6.587, 18.251], [0.438, 2.123, 22.049], [1.515, 5.755, 14.126], [4.459, 3.978, 20.188], [1.753, 7.656, 13.566], [0.77, 7.373, 23.859], [1.915, 9.122, 23.433], [9.826, 3.872, 22.335], [10.068, 8.932, 18.212], [8.459, 7.375, 23.808], [8.46, 0.373, 23.806], [4.925, 8.442, 17.576], [10.244, 6.976, 17.186], [4.578, 0.376, 22.331], [1.104, 10.203, 17.814], [5.689, 9.126, 22.043], [7.533, 9.971, 16.995], [8.41, 5.627, 21.849], [2.27, 3.982, 13.396], [5.609, 4.06, 18.131], [10.021, 5.249, 18.202], [1.416, 9.306, 14.541], [8.577, 1.947, 12.219], [8.624, 2.009, 14.973], [8.526, 6.962, 13.329], [6.214, 4.569, 16.434], [6.9, 4.706, 19.335], [1.317, 8.208, 16.244], [6.567, 2.772, 13.588], [2.466, 2.774, 15.964], [5.298, 8.506, 14.243], [3.01, 5.714, 11.71], [7.205, 9.028, 14.216], [0.673, 3.582, 17.577], [9.405, 1.35, 17.686], [8.732, 7.738, 15.87], [4.681, 6.787, 10.99], [3.638, 8.846, 15.176], [10.022, 9.151, 14.111], [7.767, 1.281, 16.588], [1.356, 7.231, 11.129]]}, "structure_after_r2SCAN": {"cell_angstrom": [10.5, 10.5, 29.0], "elements": "Si Si O O Si O Si O O O O O Si O O O Si O O O O Si O O Si O O O O O Si O O O O O O Si O O Si O O O Si O O O O O O Si O Si O O O Si O Si Si O Si Si Si Si Si O Si O Si O O O O Hf O Hf O O Hf O O Hf Hf Hf O Hf Hf O Hf O O O O O O O O Hf Hf O O O Hf Hf O Hf O O O O O Hf O O Hf Hf O O O Hf O O O O O Hf O O O Hf Hf O O O O Hf Hf Hf O O O O Ta O Ta O O O O O O O Hg Ta O O Hg O O Hg O O Ta Hg", "tags": "1110110010101001010011110011100110001110111001110010000001111010000001102221222211111211211112222121222122122211211222111121112111222122112121211111111111111111111111", "positions_angstrom": [[8.977, 8.105, 14.197], [9.265, 5.479, 12.451], [9.723, 8.143, 9.521], [8.092, 8.083, 7.606], [0.018, 1.976, 8.578], [5.646, 6.595, 13.233], [3.524, 4.917, 7.631], [3.116, 3.634, 6.687], [1.299, 9.864, 9.771], [4.098, 6.416, 5.139], [3.867, 2.967, 11.076], [0.769, 2.7, 5.71], [10.199, 9.75, 9.517], [2.774, 8.664, 6.109], [2.64, 6.227, 7.272], [7.607, 1.614, 9.633], [5.498, 5.743, 5.772], [10.123, 2.267, 10.119], [1.29, 6.825, 5.184], [4.812, 10.078, 5.703], [2.995, 8.014, 9.844], [4.731, 3.433, 9.801], [0.36, 5.631, 12.119], [7.222, 2.09, 17.818], [6.309, 0.128, 5.898], [5.06, 5.32, 7.278], [4.532, 2.844, 15.007], [4.987, 9.137, 12.528], [3.613, 4.456, 9.15], [6.863, 2.955, 7.341], [2.055, 2.389, 6.666], [5.114, 2.107, 8.968], [3.669, -0.006, 10.747], [10.346, 6.828, 7.525], [1.585, 2.335, 8.225], [8.13, 5.674, 8.619], [9.293, 10.369, 10.714], [8.4, 2.727, 13.588], [4.891, 1.162, 12.98], [6.619, 6.899, 5.716], [8.835, 1.437, 10.701], [10.074, 0.387, 8.292], [4.905, 4.26, 12.967], [3.594, 10.123, 8.139], [2.75, 7.057, 5.878], [6.508, 6.916, 10.191], [6.14, 4.256, 10.004], [6.342, 0.911, 15.268], [6.418, 1.572, 5.138], [9.166, 7.465, 5.284], [9.085, 4.193, 13.443], [3.431, 10.082, 6.532], [10.021, 4.987, 5.773], [7.791, 7.989, 5.998], [2.642, 0.963, 6.168], [6.151, 4.342, 5.164], [6.517, 0.387, 7.483], [4.034, -0.064, 12.331], [2.649, 10.263, 13.188], [2.917, 9.628, 9.585], [3.504, 3.991, 12.276], [9.66, 3.036, 7.694], [7.218, 5.495, 10.014], [9.029, 7.041, 8.445], [10.364, 6.546, 5.914], [6.956, 3.012, 5.708], [6.589, 1.735, 8.368], [8.534, 3.008, 5.311], [9.867, 3.431, 6.119], [8.347, 5.191, 11.151], [5.636, 1.914, 14.223], [7.341, 9.453, 5.445], [6.309, 7.084, 23.616], [8.701, 8.833, 21.609], [3.501, 0.084, 23.564], [3.566, 1.946, 19.455], [5.98, 1.834, 21.805], [10.118, 0.08, 22.094], [6.308, 0.085, 23.616], [3.452, 8.835, 21.607], [8.913, 8.916, 19.544], [7.544, 0.016, 19.647], [2.318, 3.64, 19.436], [5.33, 5.042, 14.734], [3.63, 7.271, 16.784], [7.452, 8.833, 23.194], [3.494, 5.757, 15.156], [8.672, 1.566, 19.476], [4.867, 7.084, 22.089], [1.712, 0.1, 15.798], [5.112, 8.828, 19.304], [0.581, 5.665, 15.314], [9.772, 7.054, 20.041], [5.98, 5.333, 21.804], [3.451, 1.835, 21.607], [1.059, 0.081, 23.62], [3.451, 5.337, 21.607], [4.551, 2.336, 17.756], [8.749, 3.585, 23.568], [8.959, 5.245, 19.432], [2.204, 5.331, 23.194], [6.308, 3.585, 23.618], [0.729, 8.833, 21.806], [4.592, 5.349, 17.788], [7.454, 5.333, 23.194], [2.204, 1.832, 23.194], [6.091, 6.858, 15.586], [7.453, 1.833, 23.195], [1.059, 3.582, 23.622], [3.5, 3.584, 23.562], [8.624, 6.472, 17.772], [4.54, 7.053, 19.972], [8.701, 1.835, 21.61], [7.319, 7.755, 17.0], [10.074, 0.114, 19.946], [3.501, 7.084, 23.565], [10.116, 7.082, 22.094], [4.868, 3.585, 22.09], [3.136, 8.912, 18.209], [9.699, 3.412, 19.961], [4.615, 0.198, 19.925], [3.333, 5.337, 19.434], [0.729, 5.332, 21.808], [7.099, 8.104, 19.038], [2.0, 1.105, 18.417], [2.194, 6.369, 18.005], [0.728, 1.832, 21.809], [1.821, 5.543, 13.883], [4.778, 3.67, 19.904], [2.006, 7.517, 13.358], [1.06, 7.082, 23.619], [2.205, 8.831, 23.193], [10.117, 3.582, 22.095], [10.393, 8.631, 18.022], [8.75, 7.084, 23.569], [8.75, 0.082, 23.567], [5.31, 8.278, 17.39], [10.62, 6.645, 17.02], [4.868, 0.085, 22.091], [1.474, 9.789, 17.724], [5.979, 8.835, 21.804], [7.859, 9.722, 16.815], [8.701, 5.336, 21.609], [2.302, 3.64, 13.3], [5.831, 3.786, 17.953], [10.387, 4.863, 17.943], [1.731, 9.033, 14.369], [8.56, 1.893, 12.204], [8.88, 1.897, 14.89], [8.86, 6.889, 13.128], [6.43, 4.241, 16.245], [7.192, 4.416, 19.086], [1.669, 8.115, 16.113], [6.799, 2.943, 13.74], [3.058, 1.59, 15.649], [5.652, 8.198, 14.064], [3.031, 5.512, 11.803], [7.497, 8.835, 14.121], [0.746, 2.936, 17.938], [9.602, 1.232, 17.537], [9.093, 7.552, 15.695], [4.663, 6.625, 11.013], [3.984, 8.546, 15.013], [10.331, 9.043, 13.973], [7.996, 1.041, 16.444], [1.409, 6.994, 10.817]]}, "run_times": ["melt and quench of 2 cells with the learned potential PET-MAD, 64 runs (166 atoms): 2,967 to 5,848 s each on 4 vCPUs (AMD EPYC, Intel Xeon).", "r²SCAN relaxation, 120 runs (166 atoms): 178 to 1,209 s each on 16 vCPUs (AMD EPYC, Intel Xeon).", "HSE06 single point, 3 runs (166 atoms): 631 to 930 s each on 16 vCPUs (AMD EPYC, Intel Xeon)."]}